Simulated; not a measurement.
{"material": "amorphous Hf₅₅Ta₃₄Y₁₁ oxide", "nominal_atomic_percent": {"Hf": 17.66, "O": 67.9, "Ta": 10.91, "Y": 3.53}, "how_its_cells_were_made": "The learned potential PET-MAD-S 1.6 cooled 6 melts of about 98 atoms (starting temperature 4300 to 4500 K) at 95 to 99 K/ps, with its pressure corrected to DFT's, to 45% of their starting temperature, and then to 300 K in a few ps. VASP, in r²SCAN+rVV10 without spin, then relaxed each glass's atoms and volume at 0 K. Springs kept the hot anions from pairing. So fast a quench leaves more disorder than a real glass has, and the composition may really crystallise or unmix.", "cell": "Number 3 of 6. One cell's values scatter about the glass's.", "atoms_in_the_cell": {"Hf": 17, "O": 66, "Ta": 11, "Y": 3}, "structure": {"method": "A learned potential's quench, last relaxed in r²SCAN+rVV10 by our DFT code.", "cubic_cell_side_angstrom": 10.773, "positions_angstrom": {"Hf": [[2.77, 2.88, 10.65], [2.77, 6.22, 4.05], [5.05, 3.54, 3.41], [7.77, 7.23, 7.05], [7.93, 10.67, 8.67], [9.96, 9.97, 2.17], [0.39, 4.87, 5.92], [10.43, 5.95, 1.95], [9.95, 2.23, 0.87], [1.85, 7.84, 7.26], [6.78, 3.39, 10.7], [9.97, 5.6, 9.45], [4.94, 5.86, 1.15], [0.12, 10.12, 9.78], [2.26, 9.98, 4.66], [7.6, 1.48, 3.11], [7.95, 7.84, 10.7]], "O": [[5.5, 0.04, 0.69], [10.6, 3.16, 4.83], [1.15, 1.08, 8.81], [7.4, 4.01, 8.83], [7.4, 0.85, 7.0], [4.02, 3.91, 5.16], [5.66, 1.71, 2.56], [3.49, 7.24, 0.44], [9.4, 9.12, 0.33], [9.67, 6.63, 6.34], [3.88, 4.69, 8.16], [10.5, 5.97, 4.16], [8.59, 7.01, 8.93], [8.53, 1.36, 4.97], [7.22, 9.24, 7.16], [1.62, 6.64, 2.4], [9.6, 9.68, 8.37], [9.71, 10.06, 4.68], [6.0, 6.96, 8.19], [8.08, 8.2, 5.15], [6.08, 4.27, 1.73], [1.58, 9.46, 8.51], [7.99, 2.47, 1.3], [8.87, 6.1, 0.58], [1.19, 8.81, 0.29], [6.16, 7.43, 0.71], [4.92, 2.71, 10.66], [1.22, 2.62, 1.15], [1.06, 0.23, 6.26], [9.76, 7.9, 2.78], [9.95, 1.86, 6.97], [3.05, 8.16, 3.87], [0.79, 8.42, 5.45], [1.17, 9.59, 2.88], [6.9, 9.32, 9.71], [9.76, 3.62, 10.1], [3.8, 0.08, 3.82], [3.72, 9.54, 1.63], [10.06, 4.32, 7.65], [6.76, 3.15, 4.35], [0.03, 0.39, 0.78], [10.04, 1.48, 2.91], [6.77, 1.46, 9.57], [1.77, 4.41, 3.91], [3.44, 1.31, 6.32], [0.55, 5.87, 0.14], [2.03, 6.15, 5.95], [3.34, 4.64, 0.54], [5.6, 3.22, 7.18], [5.71, 5.18, 10.12], [9.54, 1.27, 9.59], [3.5, 1.91, 8.72], [4.22, 10.28, 8.77], [6.52, 10.66, 4.39], [3.33, 7.37, 8.42], [3.06, 9.43, 6.47], [1.69, 3.48, 6.8], [0.7, 6.55, 8.38], [10.36, 3.98, 2.22], [1.42, 1.26, 4.11], [4.44, 5.59, 3.14], [8.11, 10.55, 2.3], [3.19, 0.93, 0.35], [7.06, 5.37, 6.6], [3.26, 2.49, 2.6], [1.43, 3.68, 9.37]], "Ta": [[3.61, 3.17, 6.83], [2.28, 8.4, 1.71], [4.98, 0.89, 9.92], [9.95, 7.77, 4.75], [4.13, 0.64, 2.09], [2.62, 0.23, 7.71], [10.52, 1.21, 5.21], [10.7, 2.64, 8.58], [7.78, 10.26, 5.55], [5.84, 5.01, 8.17], [1.15, 2.88, 3.08]], "Y": [[4.87, 8.31, 9.66], [2.41, 5.86, 9.7], [7.64, 3.03, 6.4]]}}, "density": {"method": "The volume that VASP's r²SCAN+rVV10 gave after the learned potential's quench.", "known_error": "It was 4% from the measured density (root mean square) in 45 oxide glasses and dense films.", "g_per_cm3": 8.43}, "thermal_conductivity": {"method": "Calculated by the harmonic theory of Allen and Feldman, in r²SCAN+rVV10 without spin, by our plane-wave PAW DFT code. That relaxed the cell's atoms again at its volume, to 0.003 eV/Å, and found its force constants by perturbation theory, at 500 eV and Γ. They were interpolated to 4×4×4 wavevectors, with the long-ranged forces of the Born charges. A mode's diffusivity sums its couplings to the others by the heat flux, and we gave that sum's delta function a Gaussian's standard deviation of 1.2 meV, which is four spacings of the lower half of the modes. The modes have Bose–Einstein statistics, and the structure is frozen at every temperature. Anharmonicity, the long free paths of sound waves, any electrons' heat and a film's interfaces are left out.", "known_error": "It usually reads low, and it failed its check on films. For about 55 bulk oxide glasses at room temperature, it gave a median 0.8 of the measured value, and 0.65 to 1.1 for eight in ten. About a quarter of those were measured as diffusivities, which we multiplied by our own heat capacities. For 19 oxide and nitride films the median was 0.8 too, but that range was 0.5 to 1.6, and it predicted the changes between one laboratory's films no better than assuming none. In–Zn and In–Ga–Zn oxides read 0.45 to 0.75, and no oxide of Hf or Zr could be checked. Other temperatures are nearly unchecked, and the cold values can be much lower still, as Si₃N₄'s was at 100 K.", "at_300_k_w_per_m_k": 0.751, "along_x_y_and_z_at_300_k_w_per_m_k": [0.686, 0.767, 0.801], "by_temperature_w_per_m_k": {"100 K": 0.369, "150 K": 0.507, "200 K": 0.614, "250 K": 0.693, "300 K": 0.751, "400 K": 0.825, "500 K": 0.867, "600 K": 0.892}}, "dielectric_response": {"method": "Perturbation theory in r²SCAN+rVV10 by our DFT code, on a shifted 2×2×2 mesh, with the ions' part from the harmonic modes at Γ. One soft mode can dominate that part in a cell.", "known_error": "These weren't themselves checked against measurements. In 356 oxide cells both constants were a median 2% above those of a method in VASP, whose static constant erred by about 25% against measured oxides. That one was 1.6 to 1.8 times too high for five of nine films with much La or Zr, and only 0.4 to 0.6 of the four highest measured constants, those of Nb₂O₅, SrTa₂O₆, LaLuO₃ and a bismuth borate.", "electronic_dielectric_constant": 4.29, "static_dielectric_constant": 17.5, "mean_born_charges_e": {"Hf": 5.04, "O": -2.41, "Ta": 5.58, "Y": 3.98}}, "run_times": ["r²SCAN+rVV10 relaxation, perturbation theory with a field and Allen–Feldman sums in our DFT code (97 atoms): 697 s on 16 vCPUs (AMD EPYC)."]}